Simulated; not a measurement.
{"formula": "K2LiZnF6", "space_group": "Fm-3m", "property": "orbital make-up of the electronic states", "method": {"name": "r²SCAN, with Löwdin's projections of the states", "program": "our DFT code", "known_error": "In our tests on 61 crystals, our DFT code and VASP agreed within 0.05 eV on a centre and 1 point on a share nine times in ten, but another choice of orbitals often changes a share by 10 to 60% of itself, and typically moves a centre by 0.1 eV, or by 0.3 for an early metal's d and 0.7 for a metal's p."}, "notes": ["Our DFT code projects the states on free atoms' orbitals, made orthogonal by Löwdin's method, and our own script averages over energy, so counts and shares are approximate.", "A shell's centre is the mean energy of the middle 80% of its filled states, over all its element's atoms, and its marks are the means around their 10% and 90% points. Its count includes its share of the bonds, so a formally empty shell has one too.", "What a shell has below the lowest energy that is counted, as in the 2s bands of N, O and F, is left out, so its count can be short.", "In our tests against measurement (in arXiv:1505.05245 and arXiv:2007.11150), r²SCAN put the d states of Zn and Cd 1.6 to 3.2 eV too high.", "Energies are from the Fermi level, and states are counted down to −12 eV, or −17 for K 3p and Zn 3d. A shell may have gaps between its marks, so its centre is a mean and needn't be a level. Weight in a distant band can pull a mark far out, and the centre too.", "Densities of states are of both spins, and are converged to about 5%, except beside narrow peaks and in dips. Those at the Fermi level are averaged over about 0.1 eV, so beside a steep edge they take in its tail.", "The empty d shell of K isn't projected on, though those of Ca, Sr and Ba are. So the other atoms' figures take in part of that weight, and can read up to about a fifth higher than they would beside one of those three.", "The rest of the states lies in shells that aren't named, such as most elements' outer s, or in no orbital, as between the atoms. Most metals' empty p shells aren't projected on, so their neighbours' counts and shares take in part of that weight.", "The remaining notes are on the crystal's structure and ground state.", "Without a U, r²SCAN can turn an insulating oxide or halide with moments into a metal.", "r²SCAN can give a metal moments that are too large, or that the real one lacks, and can choose the wrong order."], "caution": "The crystal's structure or ground state is in some doubt; see the notes after the results.", "structure": {"cell": {"a": 7.944}, "sites": [["K", "8c", 0.25, 0.25, 0.25], ["Li", "4a", 0, 0, 0], ["Zn", "4b", 0.5, 0.5, 0.5], ["F", "24e", 0.2557, 0, 0]], "relaxed_in": "r²SCAN", "starting_structure": "a calculated one from the Alexandria database"}, "values": {"filled_shells": {"K 3p": {"electrons_per_atom": 6.0, "centre_eV": -9.64, "lower_mark_eV": -9.7, "upper_mark_eV": -9.6}, "Zn 3d": {"electrons_per_atom": 9.7, "centre_eV": -4.59, "lower_mark_eV": -5.5, "upper_mark_eV": -1.6}, "F 2p": {"electrons_per_atom": 5.7, "centre_eV": -1.78, "lower_mark_eV": -4.0, "upper_mark_eV": -0.8}}, "states_at_the_fermi_level_per_eV_per_atom": 0.43, "mean_states_per_eV_per_atom_in_ranges_from_the_fermi_level": {"−1.5 to 0 eV": 1.16, "−0.3 to 0 eV": 0.28, "0 to 0.3 eV": 0.32, "0 to 1.5 eV": 0.065}, "shares_at_the_fermi_level_percent": {"F 2p": 75, "Zn 3d": 24, "the rest": 1}, "states_at_the_fermi_level_per_eV_per_atom_of_its_element": {"Zn 3d": 1.03, "F 2p": 0.54}}, "ground_state": {"method": "r²SCAN", "program": "our DFT code", "energy_above_hull_meV_per_atom": 0, "magnetic_order": "ferromagnetic"}, "notes_on_the_results": {"notes": ["Within 1.5 eV of the Fermi level the density of states, per eV and atom and averaged over about 0.1 eV, is highest (2.50) at −1.25 eV. It stays above half of that from −1.88 to −0.83 eV, which reaches beyond those 1.5 eV. Within 1.5 eV of the Fermi level it is lowest (0.000) at the upper end of that range.", "The remaining notes are on the crystal's structure and ground state.", "The Zn ions lie on a symmetry axis and, by a rough count from the net moment, may have their d level partly filled. Uniform strains that split it led to no clearly lower state, but no run started from a Jahn–Teller distortion that alternates from ion to ion. So r²SCAN could have missed a gap that needs such a distortion, or an order of the orbitals or charges."]}, "run_times": {"this_property": ["Our DFT code, r²SCAN single point with density of states (10 atoms, 8×8×8 k-mesh, 14×14×14 k-mesh for the density of states, spin-polarised): 7 s on 16 vCPUs (AMD EPYC)."]}}